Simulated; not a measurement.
{"formula": "Na3Y3NpSe8", "space_group": "R-3m", "property": "effective masses", "method": {"name": "r²SCAN+rVV10 without spin–orbit coupling or phonons, as the bare bands' conductivity masses, averaged over each edge's carriers at 300 K", "program": "The DFT code and BoltzTraP2 26.3.1"}, "notes": ["A carrier's mass is the harmonic mean over directions.", "The distance to the next band is the least at one k-point, among the states within 0.1 eV of the edge.", "The masses are averaged over magnetic domains.", "The moments are held in their order, which a real crystal may have lost at 300 K. Another order, even of nearly the same energy, can halve or double a heavy mass.", "Values are capped at 50 mₑ. A heavier mass is only rough, and the interpolation's noise can make it far too light.", "In reality an actinide's 5f bands are much changed by spin–orbit coupling and by correlation, which are left out, so the figures for any edge that is made of them are only a rough guide.", "The remaining notes are on the crystal's structure and ground state.", "A partly filled 5f shell has several states in r²SCAN, and a calculation can end in one that is up to 0.1 eV per atom above the lowest, with another gap and another ranking of the magnetic orders.", "The ground state's moments on neptunium are the spins alone, without the orbital moments that spin–orbit coupling brings. The real moments on neptunium, and their order, may be quite different, or they may vanish.", "r²SCAN puts the filled 5f levels of neptunium too high and the empty ones too low, so the real gap may be much wider than r²SCAN's.", "With spin–orbit coupling a gap in r²SCAN+rVV10 is usually too narrow, so it needn't be nearer the real one than the gap without.", "r²SCAN+rVV10 can choose the wrong magnetic order, or give one to a crystal that really has none."], "caution": "Some of these results are doubtful; see the notes after them.", "structure": {"cell": {"a": 8.235, "c": 20.565}, "sites": [["Na", "9d", 0.5, 0, 0.5], ["Y", "9e", 0.5, 0, 0], ["Np", "3a", 0, 0, 0], ["Se", "6c", 0, 0, 0.2555], ["Se", "18h", 0.1653, 0.8347, 0.0767]], "relaxed_in": "r²SCAN+rVV10", "starting_structure": "a calculated one from the Alexandria database"}, "values": {"electron_mass_mₑ": 4.3, "electron_masses_by_direction_mₑ": {"in the ab plane": 2.9, "along c": "over 50"}, "electron_density_of_states_mass_mₑ": 7.1, "effective_density_of_conduction_states_at_300_K_per_cm3": 4.8e+20, "distance_to_the_next_conduction_band_of_its_spin_eV": 0.02, "hole_mass_mₑ": 7.4, "hole_masses_by_direction_mₑ": {"in the ab plane": 5.3, "along c": 38}, "hole_density_of_states_mass_mₑ": 5.9, "effective_density_of_valence_states_at_300_K_per_cm3": 3.6e+20, "distance_to_the_next_valence_band_of_its_spin_eV": 0.0}, "ground_state": {"method": "r²SCAN+rVV10", "program": "dft", "energy_above_hull_meV_per_atom": 25, "magnetic_order": "antiferromagnetic"}, "notes_on_the_results": {"notes": ["Electrons: 2.88 mₑ in the ab plane and 360 along c, with a harmonic mean of 4.30. Their density-of-states mass, with all bands and valleys, is 7.13 mₑ. At the edge's own wavevector, the next band of its spin lies 0.10 eV higher. Among the states within 0.1 eV of the edge, that vertical distance falls to about 0.02 eV.", "The magnetic cell is twice as large as the crystal's primitive cell. That folds the bands, so the next band can be the same one, brought from another wavevector.", "The remaining notes are on the crystal's structure and ground state.", "The ground state's band edges weren't searched for again with spin–orbit coupling, so its gap with that may be too wide."], "on_the_method": {"known_error": "We have no test on magnets or on bands as narrow as its electrons' and holes', whose masses depend strongly on the functional, and whose real carriers often hop as small polarons."}}, "run_times": {"this_property": ["r²SCAN+rVV10 single point with band energies, 5 runs (30 atoms, 60 k-points, spin-polarised): from 3.3 min (bands at 25 k-points) to 15 min (bands at 320 k-points) on 16 vCPUs (Intel Xeon), summing to 58 min.", "BoltzTraP2, band interpolation and Boltzmann transport (30 atoms, 24 bands, 438 irreducible k-points): 5 s on 4 vCPUs (Intel Xeon).", "Together these used 16 vCPU-hours."]}}